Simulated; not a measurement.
{"formula": "KErO2", "space_group": "R-3m", "property": "lattice thermal conductivity", "of": {"temperature_K": 300}, "method": {"name": "the phonons' Boltzmann equation with three-phonon, four-phonon and isotope scattering, and wave-like tunnelling between branches, on forces from r²SCAN", "program": "Our DFT code, phono3py 4.13 and FourPhonon 1.3, with our own scripts for the force constants", "known_error": "In our test of r²SCAN near 300 K on 44 crystals that are bonded in three dimensions, it lay typically 13% above single crystals' measured values and 50% above polycrystals', and one in ten was off by a factor of 2."}, "notes": ["The crystal is taken as perfectly ordered, and any mixing of its elements on one kind of site, as in a solid solution, would usually lower the conductivity, and greatly if their masses differ widely.", "The conductivity is a mean over directions, for the perfect lattice as it is at 0 K, whether or not that survives to this temperature.", "The force constants were fitted to the forces in 108 randomly displaced supercells, with Born charges found by perturbation theory in our DFT code with r²SCAN.", "The strongest bonds set the cubic forces' share, which says little of a loosely held atom.", "The carriers' medians are weighted by the heat that each mode carries, and that of the free path needn't be the product of the other two. These medians follow whichever modes still carry the heat, so more scattering can raise them.", "The carriers' speed along a direction is only its part that way, and the figures that name no direction are of the mean.", "Branches are counted from the lowest at each wavevector.", "The phonons' mesh has 3,969 wavevectors, and a listed mode's share of the heat is that of all its equivalent wavevectors together. The modes nearest Γ also stand for the longer waves that the mesh misses, so their shares, and those of the lowest frequencies, depend on the mesh.", "Tunnelling between branches is in the conductivity, and is left out of the shares of the heat and of the medians.", "The grains' walls are taken to scatter every phonon. The values by axis within one grain have the bulk crystal's tunnelling.", "The 4f levels of Er, which scatter phonons and hold heat in a real crystal, are left out.", "Wavevectors q are in the reciprocal axes of the conventional cell.", "Our tests of these vibrations against measurement had no crystal with a partly filled 4f shell in the core.", "The remaining notes are on the crystal's structure and ground state.", "Er is calculated as trivalent, with its 4f electrons held in the core, so their moment and levels are left out. Its PAW file is pslibrary's, regenerated with an added f projector that was set by agreement with VASP.", "The gap in r²SCAN is usually too narrow, but the 4f levels that are left out, above all Pr's and Tb's, can really lie inside a wide gap, and make the real one narrower still."], "caution": "The crystal's structure or ground state is in some doubt; see the notes after the results.", "structure": {"cell": {"a": 3.409, "c": 18.545}, "sites": [["K", "3a", 0, 0, 0], ["Er", "3b", 0, 0, 0.5], ["O", "6c", 0, 0, 0.2282]], "relaxed_in": "r²SCAN", "starting_structure": "a calculated one from the Materials Project"}, "values": {"conductivity_W_per_m_K": 10, "conductivity_by_axis_W_per_m_K": {"a": 13, "b": 13, "c": 4.2}, "isotopically_pure_conductivity_W_per_m_K": 10, "conductivity_in_100_nm_grains_W_per_m_K": 6.9, "conductivity_by_axis_within_one_100_nm_grain_W_per_m_K": {"a": 9.1, "b": 9.1, "c": 2.6}, "frequency_below_which_heat_is_carried_in_100_nm_grains_cm-1": {"50%": 108, "90%": 173}, "percent_of_heat_by_the_lowest_three_branches_in_100_nm_grains": 64, "lattice_thermal_diffusivity_mm2_per_s": 4.4, "isochoric_heat_capacity_MJ_per_m3_K": 2.29, "heat_carriers": {"median_free_path_nm": 34, "median_speed_km_per_s": 3.0, "median_lifetime_ps": 9.8, "percent_of_heat_capacity_that_carries_half_the_heat": 2.2}, "heat_carriers_along_the_best_direction": {"median_speed_km_per_s": 2.4, "median_lifetime_ps": 9.1, "percent_of_heat_capacity_that_carries_half_the_heat": 1.5}, "heat_carriers_along_the_worst_direction": {"median_speed_km_per_s": 2.2, "median_lifetime_ps": 16, "percent_of_heat_capacity_that_carries_half_the_heat": 0.36}, "frequency_below_which_heat_is_carried_cm-1": {"50%": 88, "90%": 156}, "percent_of_heat_by_frequency_cm-1": {"0 to 50": 24, "50 to 100": 32, "100 to 150": 32, "150 to 200": 6, "200 to 250": 0, "250 to 300": 1, "over 300": 5}, "percent_of_heat_by_branch": {"1": 14, "2": 28, "3": 28, "4": 17, "5": 6, "6": 1, "7 to 12": 5}, "modes_that_carry_the_most_heat": [{"branch": 3, "at": "q = (1/21, 0, 0)", "equivalent_wavevectors": 6, "frequency_cm-1": 31, "speed_km_per_s": 5.8, "lifetime_ps": 90, "percent_of_heat": 5.3}, {"branch": 2, "at": "q = (1/21, 0, 0)", "equivalent_wavevectors": 6, "frequency_cm-1": 19, "speed_km_per_s": 3.5, "lifetime_ps": 120, "percent_of_heat": 2.6}, {"branch": 2, "at": "q = (1/21, 0, 1/3)", "equivalent_wavevectors": 6, "frequency_cm-1": 26, "speed_km_per_s": 3.2, "lifetime_ps": 88, "percent_of_heat": 1.6}, {"branch": 2, "at": "q = (0, 1/21, 1/3)", "equivalent_wavevectors": 6, "frequency_cm-1": 27, "speed_km_per_s": 3.2, "lifetime_ps": 79, "percent_of_heat": 1.4}, {"branch": 3, "at": "q = (0, 0, 1/3)", "equivalent_wavevectors": 2, "frequency_cm-1": 30, "speed_km_per_s": 4.8, "lifetime_ps": 71, "percent_of_heat": 1.2}, {"branch": 1, "at": "q = (1/21, 0, 1/3)", "equivalent_wavevectors": 6, "frequency_cm-1": 23, "speed_km_per_s": 3.0, "lifetime_ps": 78, "percent_of_heat": 1.2}, {"branch": 3, "at": "q = (0, 1/21, 1/3)", "equivalent_wavevectors": 6, "frequency_cm-1": 38, "speed_km_per_s": 4.7, "lifetime_ps": 30, "percent_of_heat": 1.1}, {"branch": 3, "at": "q = (1/21, 1/21, 0)", "equivalent_wavevectors": 6, "frequency_cm-1": 54, "speed_km_per_s": 5.6, "lifetime_ps": 26, "percent_of_heat": 1.1}], "heat_capacity_weighted_anharmonic_linewidth_percent_of_frequency": 1.9, "cubic_forces_at_classical_thermal_displacements_percent_of_harmonic": 18, "four_phonon_percent_of_heat_carrying_phonons_scattering": 8, "tunnelling_percent_of_conductivity": 1}, "ground_state": {"method": "r²SCAN", "program": "our DFT code", "energy_above_hull_meV_per_atom": 0, "magnetic_order_without_4f_moments": "none"}, "notes_on_the_results": {"notes": ["The conductivity would be 10% higher without four-phonon scattering, and 4% lower in the relaxation-time approximation.", "Our own correction for the longest sound waves, which phono3py's mesh samples poorly, gives 7% of the conductivity.", "By the fitted force constants, the lowest optical mode at Γ is 103 cm⁻¹, moving the atoms mostly perpendicular to c, with 82% of its kinetic energy on K and 18% on Er; and the lowest mode of the waves that double the cell, at q = (0, 0, 3/2), is 45 cm⁻¹, moving the atoms mostly perpendicular to c, with 88% of its kinetic energy on Er and 12% on O.", "A separate calculation of its harmonic spectrum, by frozen waves, found no imaginary mode at its own wavevectors.", "The remaining notes are on the crystal's structure and ground state.", "Learned potentials relaxed some other structures of this formula and put them higher, and DFT didn't calculate them, so one may still be lower."]}, "run_times": {"this_property": ["Drawing of randomly displaced supercells: 1 s on 4 vCPUs (AMD EPYC).", "Our DFT code, r²SCAN single point, 112 runs: from 6 s (16 atoms, 2×2×2 k-mesh) to 33 s (32 atoms, 18 k-points) on 4 vCPUs (AMD EPYC), summing to 28 min.", "Our DFT code, r²SCAN DFPT permittivity and Born charges with their ground state (4 atoms, 196 k-points, 256-point k-mesh for the field's response in a reduced basis, 480-point k-mesh for the sum of the electric susceptibility): 1.8 min on 4 vCPUs (AMD EPYC).", "phono3py and FourPhonon, phonon Boltzmann transport with three-phonon scattering and randomly sampled four-phonon processes, after a fit of force constants to given forces (4 atoms, 3,969 three-phonon q-points): 4.7 min on 16 vCPUs (AMD EPYC).", "Together these used 3.2 vCPU-hours."]}}